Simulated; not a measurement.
{"formula": "Ag2HgSiSe2S2", "space_group": "C2", "property": "surface energy and band edges", "of": {"face": "(1 0 0)", "termination": "half a plane of Ag, with Se at 1.50 Å beneath it as cut"}, "method": {"name": "r²SCAN on a slab, with HSE06 for the band edges that are marked so", "program": "dft", "known_error": "In our tests on ten faces, ionisation energies were on average 0.4 eV off in HSE06 and 0.8 in r²SCAN, and up to 1.1 and 1.7 too low (MgO), and seven faces' affinities 0.3 and 0.4 eV off on average, and up to 0.9 and 1.2; the surface energy is untested."}, "notes": ["The cut leaves half of one plane on each side, and a face that ends in a whole plane can have very different values.", "The cut breaks 6.2 Ag–S (2.53 Å) and 6.2 Ag–Se (2.67 Å) bonds per nm², for the two new faces together.", "The slab is bare and stoichiometric. A learned potential (PET-OMat) chose its cut and starting positions, from which r²SCAN relaxed it, with its middle held. A reconstruction may have been missed.", "The values leave out spin–orbit coupling.", "The remaining notes are on the crystal's structure and ground state.", "r²SCAN puts Cu's and Ag's filled d levels too high, so such a compound's gap is typically 0.6 to 1.1 eV too narrow, and can close."], "caution": "Some of these results are doubtful; see the notes after them.", "values": {"surface_energy_J_per_m2": 0.27, "ionisation_energy_eV": 5.11, "electron_affinity_eV": 4.46, "ionisation_energy_hse06_eV": 5.48, "electron_affinity_hse06_eV": 4.22, "gap_at_face_eV": 0.65, "tensile_surface_stress_averaged_over_directions_N_per_m": -0.1, "outer_atoms_move_out_from_slab_middle_A": {"Ag": -1.21}}, "structure": {"cell": {"a": 13.01, "b": 5.686, "c": 5.719, "beta": 115.34}, "sites": [["Ag", "4c", 0.2474, 0, 0.2932], ["Hg", "2a", 0, 0.567, 0], ["Si", "2b", 0, 0.0476, 0.5], ["Se", "4c", 0.1254, 0.8135, 0.8263], ["S", "4c", 0.1044, 0.2489, 0.3724]], "relaxed_in": "r²SCAN", "starting_structure": "a calculated one from the Open Quantum Materials Database", "slab": {"atoms": 32, "thickness_A": 23.5, "surface_cell": {"a": 5.69, "b": 5.72, "gamma": 90.0}}}, "ground_state": {"method": "r²SCAN", "program": "dft", "energy_above_hull_meV_per_atom": 37, "magnetic_order": "none"}, "notes_on_the_results": {"notes": ["Relaxing moves Ag atoms by up to 1.2 Å, so the values are of a face that has rearranged, and may no longer end as it was cut.", "Another cut of this face gives 0.26 J/m²."]}, "run_times": {"this_property": ["The learned potential PET-OMat, first guess at the structure, which DFT may not use (8 atoms): 11 s on 4 vCPUs (AMD EPYC).", "The learned potential PET-OMat, screening and relaxations of candidate slabs, 3 runs (at most 128 atoms): from 73 s (1 face) to 8.0 min (15 faces) on 16 vCPUs (AMD EPYC), summing to 12 min.", "r²SCAN relaxation in a fixed cell, 9 runs (cell with vacuum): from 30 s (24 atoms, 16 k-points, 6 steps) to 3.3 min (64 atoms, 12 k-points, 8 steps) on 16 vCPUs (AMD EPYC), summing to 15 min.", "r²SCAN single point, 22 runs: from 16 s (16 atoms, 105 k-points) to 3.7 min (64 atoms, 48 k-points, cell with vacuum) on 16 vCPUs (AMD EPYC), summing to 27 min.", "r²SCAN single point, 5 runs: from 27 s (8 atoms, 150 k-points) to 61 s (16 atoms, 84 k-points) on 4 vCPUs (AMD EPYC), summing to 3.5 min.", "r²SCAN single point with band energies, 4 runs (cell with vacuum): from 60 s (32 atoms, 25 k-points, bands at 28 k-points) to 2.9 min (64 atoms, 12 k-points, bands at 17 k-points) on 16 vCPUs (AMD EPYC), summing to 7.3 min.", "r²SCAN single point with band energies, 2 runs (8 atoms, bands at 1 k-point): 10 s (75 k-points) and 15 s (5×5×5 k-mesh) on 4 vCPUs (AMD EPYC).", "HSE06 single point with band energies (8 atoms, 75 k-points, bands at 3 k-points): 32 s on 16 vCPUs (AMD EPYC).", "HSE06 single point, 4 runs (cell with vacuum): from 56 s (24 atoms, 9 k-points) to 4.1 min (48 atoms, 6 k-points) on 16 vCPUs (AMD EPYC), summing to 9.9 min.", "Together these used 19 vCPU-hours.", "These runs were for 6 cuts of its faces together."]}}